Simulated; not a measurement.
{"film": "amorphous In–Ga–Zn oxide (In:Ga:Zn = 1:4:1)", "defect": "two H in an oxygen vacancy", "method": "Plane-wave PAW DFT in VASP 6.6.1, with the potentials In_d, Ga_d_GW, Zn, O and H, at 450 eV, in a periodic amorphous cell of about 72 metal atoms, made self-consistent at the one k-point (¼, ¼, ¼). Each run begins with a rough one in PBEsol, which in a charged cell gives a BRMIX warning, as it starts from neutral atoms. Every run is a single point at a structure that r²SCAN relaxed in our DFT code, in a cell that a learned potential had quenched. A defect's structure is a minimum from a search about one site. It needn't be the lowest there, nor its charge the stable one. The cell has one defect for about 100 O, and a uniform background cancels any charge. Its O are matched to the perfect film's by the least movement, which also names any vacant site, and a distance from the defect is from the nearest of that site and its H. r²SCAN and LAK are meta-GGAs, and HSE06 is a screened hybrid. A quadrupole coupling, as NMR sees it, is C_Q = eQV_zz/h, where V_zz is the largest principal value in size of the electric field gradient at the nucleus, with the atoms at rest and no spin. η is that tensor's asymmetry, from 0 to 1, and near 1 the sign of C_Q means little. Q is 2.85783 for ²H, −25.58 for ¹⁷O, 772 for ¹¹⁵In, 107 for ⁷¹Ga and 122 for ⁶⁷Zn, in mb (Pyykkö, Mol. Phys. 116, 1328, 2018), the last good to 8%. The cores are frozen, so their polarisation is left out. The atoms described are any H, any hydroxyl's O, the nearest metal to any H on metal and, where electrons are trapped, the nearby metal or pair of metals whose spheres gain most s electrons in r²SCAN. Beside an H, those must also match the metals that hold the electrons in our DFT code. If that leaves no O or no metal, the most changed one is added, which is that within 4 Å whose 1s level the defect moves most, up or down. In, Ga and Zn count as bonded to O within 2.65, 2.35 and 2.5 Å, and to H within 2.45, 2.2 and 2.25, and H to O within 1.3.", "film's_making": "The film is modelled by 8 cubic, periodic and stoichiometric cells of 174 atoms, with no surface and no hydrogen of their own. A learned potential cooled each from a melt, at 10 K/ps from 1,900 to 700 K, at no pressure. r²SCAN relaxed the cells to zero pressure, though a cube keeps a shear stress of about 1 GPa, and aged them: it put a vacancy (neutral, and +2) or a proton at each O, or a hydride beside each metal atom, relaxed, undid that and relaxed again, and kept any form that was over 0.04 eV lower with no O–O or metal–metal bond. A wider search can still find lower ones. A sputtered or ALD film isn't made so, and its structure may differ.", "known_errors": "Against PySCF's r²SCAN with all electrons in 11 small molecules, the gradients at In, Ga and Zn were on average 10 to 12% too small with the usual potentials, and 2 to 4% with semicore ones, which free the next s and p shells. With either they were about 4% too small at O, and 3% too large at H. In four cells of amorphous InGaZnO₄, semicore potentials raised In's by 10%, Ga's by 9% and Zn's by 4%. No value here is corrected for that. In five defects' cells with the usual potentials, a cutoff of 600 eV or four k-points moved an element's in r²SCAN by under 1% on average. No larger cell was tried, and no second code has repeated a film.", "lab_check": "Against seven measured couplings of Zn, Ga and O in crystalline oxides and hydroxides, r²SCAN's median miss was 20%, which misses our bar of 15%, LAK's 20% and HSE06's 18%. r²SCAN's were 20 to 26% too small at three Ga, 43% at the one Zn, and up to 17% too large at three O. With semicore potentials, which we tried afterwards, its median miss was 18%. We found none at In or H, or in a film.", "series": "Quadrupole couplings: pairs of H in oxygen vacancies in amorphous In–Ga–Zn oxide (In:Ga:Zn = 1:4:1)", "cell": {"name": "cell 8, site 91", "atoms_with_no_defect": "In12 Ga48 Zn12 O102", "side_Å": 12.8, "film's_density_g/cm³": 5.53}, "charge": "0", "hydrogen_is": "two H on metals", "metals_about_the_vacant_site_in_the_perfect_film": "InGaZn", "atoms_within_4_Å_of_the_defect_or_described_below,_by_their_numbers_in_this_cell,_xyz_in_Å": "the vacant site: 0.52 0.03 -0.24; H 173: 0.00 0.00 0.00; H 174: 2.17 -0.06 -0.62; Ga 19: -0.78 0.91 -1.01; In 0: 2.29 0.85 0.90; Zn 63: 0.57 -1.47 -1.66; Ga 15: 3.82 -1.72 -0.13; O 159: 2.73 1.54 -2.32; O 74: 2.10 -2.49 -0.71; O 87: 0.03 0.23 -2.65; O 140: 3.71 -0.65 1.35; Ga 49: 3.80 0.10 -2.69; O 129: -1.97 0.94 1.65; O 101: -2.52 0.34 -1.17; O 97: 4.82 -0.76 -1.38; O 134: -1.28 -1.40 2.13; Ga 57: -0.67 0.23 2.80; O 147: 2.10 2.78 -0.06; O 158: -1.15 -2.42 -1.11; O 145: 1.15 0.44 2.64; O 150: -0.99 2.70 -0.53; O 127: 2.79 -1.34 -3.28; Ga 56: -2.75 -1.45 -1.50; Ga 55: 1.15 1.50 -3.54; Ga 23: -3.00 -0.73 1.57; Ga 30: 3.39 3.16 -1.60; Ga 21: -2.30 2.62 0.90; Ga 37: 2.41 -3.28 -2.71; O 131: -3.33 -1.97 0.29; O 113: 3.45 2.18 2.32; O 90: 0.69 -2.76 -3.14", "nuclei": [{"nucleus": "²H of atom 173", "is": "an H on metal", "neighbours_(and_how_many_O_each_metal_has)": "Ga at 1.56 Å (3 O); nearest O at 2.66 and 2.74 Å; H at 2.25 Å", "C_Q_MHz": {"r²SCAN": 0.071, "LAK": 0.074, "HSE06": 0.072}, "η": {"r²SCAN": 0.14, "LAK": 0.14, "HSE06": 0.16}}, {"nucleus": "²H of atom 174", "is": "an H on metal", "neighbours_(and_how_many_O_each_metal_has)": "In at 1.77 Å (4 O); nearest O at 2.40 and 2.43 Å; H at 2.25 Å", "C_Q_MHz": {"r²SCAN": 0.052, "LAK": 0.054, "HSE06": 0.053}, "η": {"r²SCAN": 0.19, "LAK": 0.19, "HSE06": 0.2}}, {"nucleus": "¹⁷O of atom 87", "is": "the most changed O within 4 Å", "neighbours_(and_how_many_O_each_metal_has)": "Ga at 1.92 Å (5 O), Ga at 1.95 Å (3 O), Zn at 2.04 Å (4 O), Ga at 2.14 Å (6 O)", "from_the_defect_Å": 2.47, "in_the_perfect_film": "Ga at 1.89 Å (4 O), Ga at 1.94 Å (4 O), Ga at 2.00 Å (6 O), Zn at 2.26 Å (5 O)", "moved_from_there_Å": 0.23, "in_the_perfect_film_in_r²SCAN": {"C_Q_MHz": 2.73, "η": 0.9}, "C_Q_MHz": {"r²SCAN": -2.29, "LAK": -2.23, "HSE06": -2.4}, "η": {"r²SCAN": 0.7, "LAK": 0.69, "HSE06": 0.67}}, {"nucleus": "⁷¹Ga of atom 19", "is": "the nearest metal to an H on metal", "neighbours": "O at 1.84, 1.86 and 1.95 Å; H at 1.56 Å; nearest metal Zn at 2.81 Å", "from_the_defect_Å": 1.56, "in_the_perfect_film": "O at 1.82, 1.85, 1.87 and 1.94 Å; nearest metal Zn at 2.77 Å", "moved_from_there_Å": 0.22, "in_the_perfect_film_in_r²SCAN": {"C_Q_MHz": 21.4, "η": 0.6}, "C_Q_MHz": {"r²SCAN": -21.6, "LAK": -21.5, "HSE06": -21.9}, "η": {"r²SCAN": 0.91, "LAK": 0.91, "HSE06": 0.92}}, {"nucleus": "¹¹⁵In of atom 0", "is": "the nearest metal to an H on metal", "neighbours": "O at 2.12, 2.13, 2.16 and 2.27 Å; H at 1.77 Å; nearest metal Ga at 3.17 Å", "from_the_defect_Å": 1.77, "in_the_perfect_film": "O at 2.08, 2.08, 2.14, 2.23, 2.38 and 2.39 Å; nearest metal Zn at 3.24 Å", "moved_from_there_Å": 0.26, "in_the_perfect_film_in_r²SCAN": {"C_Q_MHz": -182, "η": 0.99}, "C_Q_MHz": {"r²SCAN": 322, "LAK": 319, "HSE06": 336}, "η": {"r²SCAN": 0.67, "LAK": 0.69, "HSE06": 0.68}}], "other_atoms_within_4_Å": {"columns": "the atom (and its neighbours), its distance from the defect in Å, C_Q in MHz in the perfect film in r²SCAN, the same here in r²SCAN, LAK and HSE06, and η here in r²SCAN", "rows": ["Zn 63 (4 O, was 5 O) 2.07 -28.6 -7.7 -8.0 -8.1 0.99", "Ga 15 (4 O) 2.40 13.0 11.7 11.6 12.1 0.09", "O 159 (Ga3, was InGa2) 2.40 4.26 7.07 6.83 7.18 0.11", "O 74 (InGa2Zn) 2.43 3.83 3.70 3.55 3.85 0.65", "O 140 (InGaZn) 2.57 5.65 -4.26 -3.93 -4.45 0.90", "Ga 49 (4 O) 2.64 -16.6 -13.5 -13.6 -13.9 0.66", "O 129 (Ga3) 2.74 6.08 6.08 5.78 6.21 0.13", "O 101 (InGa2) 2.80 5.21 4.85 4.62 5.01 0.51", "O 97 (InGa2) 2.85 6.36 6.04 5.65 6.26 0.28", "O 134 (Ga3) 2.85 4.83 4.56 4.28 4.69 0.50", "Ga 57 (4 O) 2.89 16.6 17.1 17.1 17.8 0.16", "O 147 (InGa2, was InGa3) 2.90 1.82 3.10 2.92 3.22 0.35", "O 158 (Ga2Zn) 2.90 6.03 6.42 6.13 6.51 0.34", "O 145 (InGa2) 2.92 5.60 6.03 5.62 6.25 0.15", "O 150 (Ga3) 2.92 5.85 5.77 5.45 5.97 0.09", "O 127 (Ga3) 3.02 5.12 4.76 4.53 4.92 0.34", "Ga 56 (5 O) 3.45 9.1 8.0 8.3 8.6 0.86", "Ga 55 (5 O, was 4 O) 3.46 -22.5 -22.2 -22.4 -22.9 0.27", "Ga 23 (5 O) 3.47 22.1 23.5 23.7 24.2 0.20", "Ga 30 (5 O) 3.58 14.5 14.9 14.9 15.3 0.56", "Ga 21 (4 O) 3.60 -12.9 -15.1 -15.1 -15.6 0.59", "Ga 37 (6 O) 3.85 -26.1 -26.2 -26.6 -27.1 0.12", "O 131 (Ga3) 3.88 4.89 4.82 4.48 5.00 0.82", "O 113 (InGa2Zn) 3.91 -3.83 3.90 3.75 4.00 0.85", "O 90 (Ga2Zn) 3.98 5.34 5.31 5.10 5.43 0.95"]}, "run_times": ["r²SCAN ground state, with core levels and field gradients, in VASP, 2 runs (174 to 175 atoms): 552 to 799 s each on 16 vCPUs (AMD EPYC, Intel Xeon).", "LAK ground state, with core levels and field gradients, in VASP (175 atoms): 715 s on 16 vCPUs (Intel Xeon).", "HSE06 ground state, with core levels and field gradients, in VASP (175 atoms): 3,051 s on 16 vCPUs (AMD EPYC)."]}